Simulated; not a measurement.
{"formula": "Nb5VRu6", "space_group": "Immm", "property": "optical response and colour of a metal", "method": {"name": "r²SCAN", "program": "dft", "known_error": "In our tests on 21 metals, its reflectance near 633 nm missed the measured one by 4 percentage points in the median, but by 19 to 28 in copper, TiN and AuAl₂, and in an earlier test by 38 in VN."}, "notes": ["The spectrum is that of independent particles, without local fields or spin–orbit coupling. The free electrons' damping isn't calculated, but taken as 0.1 eV. The transitions between bands are smeared by 0.1 eV, and their lifetimes, which would smooth peaks and dips, are left out.", "A reflectance is a flat surface's at normal incidence, and the colour is that of its mirror reflection in daylight. They and ε are means over polarisations. The film is free-standing and has that mean ε, and the sunlight is AM1.5G. The sphere is far smaller than the wavelength, and a value for a range is a mean over photon energy.", "The lowest plasmon is taken as the first energy at which ε₁ rises through zero with an ε₂ under 2, or under 5 if that zero is sharp. The strongest peak of energy loss can lie far higher. Over 8 eV ε₁ often grazes zero, so the plasmon can be many eV wide, and another zero could have counted. Its energy hasn't been tested against measurement."], "values": {"unscreened_plasma_energy_of_free_electrons_eV": 3.98, "least_unscreened_plasma_energy_over_polarisations_eV": 3.36, "polarisation_of_plasmon_and_onset": "along a", "lowest_plasmon_eV": 10.73, "interband_onset_eV": null, "reflectance_percent": {"450 nm": 61, "550 nm": 62, "633 nm": 61, "650 nm": 61}, "permittivity_at_633_nm": {"ε1": 9.6, "ε2": 39}, "interband_ε2": {"0.5 eV": 63, "0.75 eV": 38, "1 eV": 49, "1.25 eV": 47, "1.5 eV": 41, "2 eV": 39, "3 eV": 30, "5 eV": 15}, "colour_CIELAB": {"L*": 83, "a*": -1, "b*": 1, "C*": 1}, "sunlight_absorbed_by_an_opaque_piece_percent": 37, "daylight_through_a_10_nm_film_percent": 10, "width_of_hyperbolic_range_eV": 0.0, "absorption_of_a_small_sphere_in_water_um2_per_um3": {"400 to 700 nm": 7.3, "700 to 1350 nm": 2.8}, "mean_interband_ε2_from_800_to_2500_nm": 45}, "structure": {"cell": {"a": 4.291, "b": 6.862, "c": 12.504}, "sites": [["Nb", "2a", 0, 0, 0], ["Nb", "4i", 0, 0, 0.3177], ["Nb", "4j", 0.5, 0, 0.141], ["V", "2d", 0.5, 0, 0.5], ["Ru", "4h", 0, 0.2076, 0.5], ["Ru", "8l", 0, 0.2774, 0.165]], "relaxed_in": "r²SCAN", "starting_structure": "a calculated one from the Alexandria database"}, "ground_state": {"method": "r²SCAN", "program": "dft", "energy_above_hull_meV_per_atom": 2, "magnetic_order": "none"}, "notes_on_the_results": {"notes": ["The free electrons' plasma energy is 3.98 eV (4.7 along a, 3.4 along b and 3.7 along c). The plasmon is given for light polarised along a, where the crystal conducts best. That polarisation's ε₁ first rises through zero at 0.71 eV, but with an ε₂ of 37 that is too damped to count as a plasmon. The lowest zero that is sharp, or has little loss, is the plasmon at 10.73 eV.", "For light polarised along a, the ε₂ of the transitions between bands is already over 1 at 0.3 eV, the lowest energy that is looked at, so no onset is given. A clear window, in which it stays under 1 just above the plasmon, is looked for only where the plasmon lies under 5 eV.", "The absorption of a small sphere of it in water has no strong, clear peak between 0.5 and 5 eV, but rises to 30 μm² per μm³ by 5 eV. The sphere's plasmon needs ε₁ near −3.5 and a small ε₂.", "From 2.50 eV to 3.22 eV, ε₁ is negative for one polarisation and positive for another. But to count as hyperbolic it has to be larger in size than ε₂ in both, and no such range is 0.05 eV wide. Within that stretch it comes nearest at 2.87 eV, where ε is −4.2 + 32i along a, 4.0 + 30i along b and −0.54 + 29i along c."]}, "run_times": {"this_property": ["r²SCAN single point with independent-particle optics (12 atoms, 320 k-points, 160-point k-mesh for the optics, 205 bands, k·p interpolation between the k-points): 3.4 min on 4 vCPUs (AMD EPYC)."]}}